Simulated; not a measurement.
{"formula": "C14H14CoN8O2", "space_group": "P2_1/c", "property": "electronic permittivity and Born charges", "method": {"name": "HSE06 perturbation theory, with the ions held, on the structure from r²SCAN+rVV10, in its magnetic order", "program": "dft", "known_error": "In our tests of HSE06 on 15 magnetic insulators, beside four in which it gave no value or didn't finish, the electronic permittivity was typically 6% from the measured one, and no crystal's mean error was much over 10%, except in two compounds of Eu, whose values were 20 and 51% too high, but no tested crystal was molecular or hydrogen-bonded or was made of layers or chains."}, "notes": ["The indices and the reflectance, at normal incidence, hold well below the gap and above the vibrations, and the polarisability is by Clausius and Mossotti's relation. A single permittivity is a mean over directions, and the single index and the reflectance follow from the mean electronic permittivity. The principal indices are listed lowest first, and the birefringence is their spread.", "Tensors have x along a and y in the plane of a and b, and a Born tensor is that of the atom at its site's listed position, with a row for each direction of the field. An element's sites are numbered in the structure's order.", "The structure's stability wasn't tested in HSE06.", "The remaining notes are on the crystal's structure and ground state.", "r²SCAN makes azides too stable beside N₂. So an azide can seem stable though the real one would release energy by giving off N₂.", "Without a U, the gap in r²SCAN+rVV10 of a compound with moments on an open d shell can be several times too narrow.", "r²SCAN+rVV10 can choose the wrong magnetic order, or give one to a crystal that really has none."], "caution": "Some of these results are doubtful; see the notes after them.", "values": {"electronic_permittivity": 2.97, "refractive_index": 1.72, "principal_refractive_indices": [1.526, 1.774, 1.853], "birefringence": 0.327, "reflectance_below_the_gap": 0.071, "electronic_polarisability_Å3_per_formula_unit": 35.2, "electronic_permittivity_tensor": [[2.95, 0, -0.35], [0, 3.43, 0], [-0.35, 0, 2.53]], "born_charges_e": [{"site": "Co", "mean": 2.55, "tensor": [[1.77, 0.42, -0.24], [-0.43, 3.26, 0.09], [0.03, -0.18, 2.61]]}, {"site": "C1", "mean": 0.21, "tensor": [[0.43, -0.33, -0.07], [0.28, 0.05, -0.08], [-0.13, 0.17, 0.15]]}, {"site": "C2", "mean": -0.16, "tensor": [[-0.41, 0.35, 0.12], [-0.17, 0.05, 0.1], [0.2, -0.1, -0.11]]}, {"site": "C3", "mean": 0.17, "tensor": [[-0.01, -0.14, -0.01], [0.31, 0.49, -0.09], [0.05, 0.1, 0.04]]}, {"site": "C4", "mean": -0.14, "tensor": [[-0.17, 0.51, 0.03], [0.32, -0.29, -0.1], [0.02, -0.18, 0.04]]}, {"site": "C5", "mean": -0.18, "tensor": [[-0.03, 0.21, 0.03], [-0.25, -0.44, 0.09], [-0.05, -0.14, -0.08]]}, {"site": "C6", "mean": -0.3, "tensor": [[-0.19, 0.1, 0.04], [0.08, -0.62, -0.07], [0.07, -0.11, -0.07]]}, {"site": "C7", "mean": 1.41, "tensor": [[1.89, 0.37, -0.67], [0.48, 1.75, 0.02], [-0.6, 0.04, 0.6]]}, {"site": "O", "mean": -1.16, "tensor": [[-1.72, -0.03, 0.58], [0.2, -0.94, 0.07], [0.48, 0.08, -0.81]]}, {"site": "N1", "mean": -1.44, "tensor": [[-0.64, -0.47, 0.31], [-0.65, -2.51, 1.0], [0.48, 1.25, -1.18]]}, {"site": "N2", "mean": 1.5, "tensor": [[0.33, 1.01, -0.5], [1.3, 3.33, -1.64], [-0.81, -1.99, 0.85]]}, {"site": "N3", "mean": -1.45, "tensor": [[-0.68, 0.44, 0.17], [0.57, -2.46, -1.03], [0.26, -1.17, -1.2]]}, {"site": "N4", "mean": -0.54, "tensor": [[-0.52, -0.34, 0.06], [-0.21, -0.66, 0.01], [0.01, 0.12, -0.45]]}, {"site": "H1", "mean": 0.11, "tensor": [[0.02, 0.01, 0.03], [-0.04, 0.15, 0.01], [0.04, -0.01, 0.15]]}, {"site": "H2", "mean": 0.12, "tensor": [[0.17, -0.02, 0], [-0.01, 0.03, 0.02], [-0.03, 0.02, 0.17]]}, {"site": "H3", "mean": 0.11, "tensor": [[0.13, 0.03, -0.01], [0.06, 0.05, -0.03], [0.03, -0.03, 0.16]]}, {"site": "H4", "mean": 0.08, "tensor": [[0.06, 0.04, -0.05], [0.01, 0.05, -0.01], [-0.05, -0.01, 0.12]]}, {"site": "H5", "mean": 0.08, "tensor": [[0.17, -0.04, 0.06], [-0.03, 0.07, 0.05], [0.02, 0.06, -0.01]]}, {"site": "H6", "mean": 0.19, "tensor": [[0.2, -0.08, -0.03], [-0.03, 0.18, 0.04], [-0.02, 0.06, 0.19]]}, {"site": "H7", "mean": 0.12, "tensor": [[0.1, -0.03, -0.01], [0.03, 0.1, 0.06], [0, 0.06, 0.15]]}]}, "structure": {"cell": {"a": 11.478, "b": 8.32, "c": 7.804, "beta": 94.16}, "sites": [["Co", "2a", 0, 0, 0], ["C", "4e", 0.1237, 0.1761, 0.5202], ["C", "4e", 0.2035, 0.0583, 0.4837], ["C", "4e", 0.2436, 0.1242, 0.9321], ["C", "4e", 0.3069, 0.1028, 0.4143], ["C", "4e", 0.328, 0.2336, 0.8914], ["C", "4e", 0.3732, 0.6921, 0.909], ["C", "4e", 0.3929, 0.52, 0.8626], ["O", "4e", 0.4757, 0.021, 0.2831], ["N", "4e", 0.0552, 0.6008, 0.2771], ["N", "4e", 0.0813, 0.7223, 0.215], ["N", "4e", 0.1107, 0.661, 0.6445], ["N", "4e", 0.1412, 0.1677, 0.9915], ["H", "4e", 0.0423, 0.1434, 0.5729], ["H", "4e", 0.1831, 0.5664, 0.0057], ["H", "4e", 0.2561, -0.0037, 0.915], ["H", "4e", 0.2906, 0.7325, 0.8443], ["H", "4e", 0.3651, 0.7044, 0.047], ["H", "4e", 0.4078, 0.1917, 0.84], ["H", "4e", 0.4442, 0.7333, 0.3692]], "relaxed_in": "r²SCAN+rVV10", "starting_structure": "a measured one from the Crystallography Open Database"}, "ground_state": {"method": "r²SCAN+rVV10", "program": "dft", "energy_above_hull_meV_per_atom": 288, "magnetic_order": "antiferromagnetic"}, "notes_on_the_results": {"notes": ["Light that passes straight through the layers has indices of 1.590 and 1.853, which differ by 0.262.", "Where the gap without exact exchange is narrow or closed, as it is here, HSE06's electronic permittivity can be far off."]}, "run_times": {"this_property": ["HSE06 single point (78 atoms, 12 k-points, spin-polarised): 4.2 min on 16 vCPUs (Intel Xeon).", "HSE06 DFPT permittivity and Born charges with their ground state (78 atoms, 12 k-points, further k-points of its own for the field's response, spin-polarised): 32 min on 32 vCPUs (Intel Xeon).", "Together these used 18 vCPU-hours."]}}